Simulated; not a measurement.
{"formula": "ErPtGe2", "space_group": "Immm", "property": "electric field gradients and quadrupole couplings", "method": {"name": "r²SCAN", "program": "our DFT code", "known_error": "These runs use's own PAW data, which differ from the ground state's."}, "notes": ["The gradients are for atoms at rest. Vzz is the tensor's principal value of largest size. A coupling is the size of eQVzz/h, for the isotope's tabulated quadrupole moment Q (Stone, IAEA, INDC(NDS)-0833, 2021). A site's number counts its element's sites in the structure's order.", "Spin–orbit coupling is left out, which can move the gradients at and beside Pt. In our tests it moved some heavy elements' by next to nothing, and Bi's in Bi₂Se₃ by over half.", "We haven't compared a gradient at Pt with measurement, so the known error doesn't cover it.", "In our tests on five metals of lanthanides with 4f in the core, each relaxed in both codes, our DFT code's and VASP's gradients at atoms other than the lanthanide and Pt differed by up to a quarter, and small ones and their asymmetries by more.", "Any hyperfine field from the 4f moments of Er is left out.", "The remaining notes are on the crystal's structure and ground state.", "Er is calculated as trivalent, with its 4f electrons held in the core, so their moment and levels are left out. Its PAW file is pslibrary's, regenerated with an added f projector that was set by agreement with VASP.", "The ground state's values with spin–orbit coupling are our DFT code's without it, plus the changes that VASP finds in r²SCAN, since our DFT code can't add it with our PAW files that hold 4f electrons in the core."], "caution": "Some of these results are doubtful; see the notes after them.", "values": {"sites": {"Er1": {"Vzz_1e21_V_per_m2": null}, "Er2": {"Vzz_1e21_V_per_m2": null}, "Pt": {"Vzz_1e21_V_per_m2": 5.77, "asymmetry": 0.79, "Vzz_axis": "towards a neighbouring Ge"}, "Ge1": {"Vzz_1e21_V_per_m2": -9.65, "asymmetry": 0.93, "isotope": "73Ge", "quadrupole_coupling_size_MHz": 45.8, "highest_NQR_line_MHz": 7.06}, "Ge2": {"Vzz_1e21_V_per_m2": 2.83, "asymmetry": 0.57, "isotope": "73Ge", "quadrupole_coupling_size_MHz": 13.4, "highest_NQR_line_MHz": 2.18}, "Ge3": {"Vzz_1e21_V_per_m2": 9.51, "asymmetry": 0.19, "isotope": "73Ge", "quadrupole_coupling_size_MHz": 45.1, "highest_NQR_line_MHz": 7.49}}}, "structure": {"cell": {"a": 4.278, "b": 8.661, "c": 16.394}, "sites": [["Er", "4g", 0, 0.2363, 0], ["Er", "4i", 0, 0, 0.2001], ["Pt", "8l", 0, 0.2479, 0.3526], ["Ge", "4i", 0, 0, 0.4279], ["Ge", "4j", 0.5, 0, 0.0736], ["Ge", "8l", 0, 0.3497, 0.2024]], "relaxed_in": "r²SCAN", "starting_structure": "a measured one from the Crystallography Open Database"}, "ground_state": {"method": "r²SCAN", "program": "our DFT code", "energy_above_hull_meV_per_atom": 21, "magnetic_order_without_4f_moments": "none"}, "notes_on_the_results": {"notes": ["In 10²¹ V/m², Vzz comes out as +8.37 (asymmetry 0.24) at Er1 and −4.62 (asymmetry 0.54) at Er2. That isn't given as a value, since the 4f electrons are frozen as a round shell, which leaves out their own gradient.", "At Pt, a coarser mesh of k-points changes the gradient by 11%.", "By Löwdin's projections in our DFT code, Pt's d orbitals hold 8.91 electrons, and dxy + dx²−y² − (dxz + dyz)/2 − dz² is +0.05, with z along the axis of Vzz. These counts move charge from anions to cations, so they compare only between sites with like neighbours, and to about 0.03 electron. A positive imbalance makes Vzz more positive, but uneven p orbitals, which aren't counted, often outweigh it.", "The gradient at Pt is what is left of large parts that cancel.", "At Ge1, Ge2 and Ge3, a coarser mesh of k-points may change the gradient by up to a quarter, or by 0.04 × 10²¹ V/m² where it is small.", "Where the asymmetry is near 1, Vzz's sign and axis say little."]}, "run_times": {"this_property": ["Our DFT code, r²SCAN single point with electric field gradients (16 atoms, 648 k-points): 2.1 min on 4 vCPUs (Intel Xeon).", "Our DFT code, r²SCAN single point with electric field gradients on a coarser k-mesh as a check (16 atoms, 288 k-points): 95 s on 4 vCPUs (Intel Xeon).", "Our DFT code, r²SCAN single point (16 atoms, 288 k-points): 27 s on 16 vCPUs (AMD EPYC).", "Together these used 22 vCPU-minutes."]}}